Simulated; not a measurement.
{"formula": "La4Si2O7S3", "space_group": "I4_1/amd", "property": "point defect", "of": {"defect": "N on O's site", "site": ["O", "8e", 0, 0.25, 0.1435]}, "method": {"name": "r²SCAN supercell at one k-point, searched from several starting structures in PBEsol, corrected for its size, and set against HSE06's band edges", "program": "VASP 6.6.1, with our DFT code for the band edges and the permittivity, and pydefect 0.10.1 for the correction", "known_error": "Twenty-four acceptors' levels were 0.26 eV from measured ones on average, and mostly too deep; formation energies were 0.5 eV off for Schottky and Frenkel pairs, nearly all in halides, and a like calculation of neutral oxygen vacancies was 0.8 eV off."}, "notes": ["Only the nearest neighbours are listed, so longer bonds may be left out.", "The remaining notes are on the crystal's structure and ground state.", "The gap in r²SCAN is typically 20 to 30% too narrow, by our tests."], "caution": "Some of these results are doubtful; see the notes after them.", "values": {"stable_charges": null, "transition_levels": null, "formation_energy_with_fermi_level_at_valence_band_top_eV": null, "formation_energy_with_fermi_level_in_mid_gap_eV": null}, "structure": {"origin_choice": 2, "cell": {"a": 12.159, "c": 14.443}, "sites": [["La", "16g", 0.1709, 0.4209, 0.875], ["La", "16h", 0, 0.0124, 0.3424], ["Si", "16h", 0, 0.1266, 0.0977], ["O", "8e", 0, 0.25, 0.1435], ["O", "16h", 0, 0.0264, 0.1742], ["O", "32i", 0.1164, 0.11, 0.044], ["S", "4a", 0, 0.75, 0.125], ["S", "4b", 0, 0.25, 0.375], ["S", "16f", 0.3506, 0, 0]], "relaxed_in": "r²SCAN", "starting_structure": "a measured one from the Crystallography Open Database"}, "ground_state": {"method": "r²SCAN", "program": "our DFT code", "energy_above_hull_meV_per_atom": 0, "magnetic_order": "none"}, "notes_on_the_results": {"notes": ["Charges from +3 to −1 were calculated, in a supercell of 64 atoms whose images lie 11.2 Å apart. There, at one mean-value k-point, away from Γ, VASP relaxed 20 defect structures with PBEsol, and then, with r²SCAN, the best at each charge that the defect held. A relaxation stops, often at its first step in the second functional, once it is predicted to gain under 4 meV more in the first or 8 meV in the second, and that gain is counted. One that runs out of steps may have up to 50 meV left. The size correction (after Kumagai and Oba) uses a static permittivity of 17.3 to 18.4 by axis. Of three sites it is on the one that is lowest at a charge of −1, by 0.29 and 0.35 eV in PBEsol. Its other charges were started only there, and on another site its levels may differ.", "The band edges are HSE06's, by our DFT code, 3.7 eV apart. Aligned by the mean electrostatic potential, HSE06's valence-band top lies 0.42 eV below r²SCAN's, and its conduction-band bottom 0.32 eV above r²SCAN's, whose gap is 3.01 eV with the supercell's settings. Unless it is said below, a deep level stays put while those edges move, so its depth changes by that edge's shift.", "The defect's levels aren't settled, since at a charge of +3 and +2 a run didn't finish or didn't settle.", "The study goes on without counting those runs of the defect, so none of the numbers below is settled. That leaves no calculated state at a charge of +3 and +2, though one there may be stable. It may lie far lower, so any formation energy below may be far too high, and any charge beyond those that were calculated is a guess. As the Fermi level rises through the gap, the defect's charge goes from +1 to −1. (+1/−1) lies 0.94 eV above the valence-band top and 2.80 eV below the conduction-band bottom. It takes more than one electron at once, but there the charge 0 lies 0.01 eV higher with its hole self-trapped (and its self-interaction taken out), so near that a negative U isn't shown. A missing state could only deepen the acceptor level.", "At a charge of −1, it has 2 Si at 1.65 Å, where O had 2 Si at 1.64 Å, and lies 0.3 Å off the site. At a charge of +1, it has 2 Si at 1.77 Å and 1 S at 1.77 Å, where O had 2 Si at 1.64 Å, and lies 0.4 Å off the site, and one S atom has moved 1.1 Å towards the defect's site.", "Formation energy, not settled: 0.32 eV with the Fermi level in mid-gap (0.31 eV at the valence-band top and −1.55 eV at the conduction-band bottom), under the conditions of growth that favour the defect most, with chemical potentials, counted from the elements at 0 K, of −1.03 eV for N and −4.01 eV for O, in equilibrium with N₂ gas at 1000 K and 1 bar, solid Si₃N₄ from the Materials Project, solid La₂O₂S from the Materials Project and solid La₂OS₂ from the Materials Project. Where the energy is below zero, the defect would form until it had moved the Fermi level.", "At a charge of 0 the defect can capture an electron from the conduction-band bottom, which frees 2.82 eV. Its luminescence isn't settled, since its levels aren't, so these numbers are only for information. The atoms then move, by 2.6 amu^½ Å in mass-weighted distance, and give 0.72 eV to phonons, so the emission peaks at 2.09 eV. Of that relaxation, 0.29 eV is the correction for the cell's size, mostly for the ions' polarisation beyond it. The motion and its forces are only those within the cell. By the forces that set off that motion, the phonons' mean energy is 47 meV, and so the Huang–Rhys factor is 15. That makes the band 0.43 eV wide at half its height in the cold, and 0.51 eV at 300 K. The two states' parabolas cross 1.5 eV up, which is the classical barrier to capture without light. Any error in HSE06's gap passes into these energies. This capture is at the level (0/−1), 0.93 eV above the valence-band top and 2.82 eV below the conduction-band bottom. That isn't among the levels above, since the state at a charge of 0 misses being stable by 0.01 eV where it comes nearest. In that state the hole traps itself. 75% of its orbital is on one S. The S's 4 bonds to La, of 2.95 Å, lengthen by 0.09 Å.", "At a charge of +3 at least one starting structure didn't settle, or rearranged the whole cell, and is left out. Much of the conduction-band bottom lies on La, whose 4f levels r²SCAN misplaces, so the defect's levels are less sure than usual."]}, "run_times": {"this_property": ["Our DFT code, r²SCAN single point (64 atoms, 2×2×2 k-mesh): 18 s on 4 vCPUs (AMD EPYC 9R45).", "Our DFT code, HSE06 single point with band energies (64 atoms, 2×2×2 k-mesh, bands at 1 k-point): 7.5 min on 32 vCPUs (Intel Xeon).", "Our DFT code, r²SCAN single point with band energies (64 atoms, 16 k-points, bands at 4 k-points): 15 s on 16 vCPUs (Intel Xeon).", "Our DFT code, r²SCAN DFPT Γ-point phonons, permittivity and Born charges with their ground state (64 atoms, 16 k-points, further k-points of its own for the field's response): 5.3 min on 16 vCPUs (AMD EPYC).", "pydefect, finite-size charge corrections, 29 runs: 2 to 4 s each on 4 vCPUs, summing to 69 s.", "Its runs, timed or not, include those on the perfect crystal, and any on an element, but not those behind its hull of competing phases."]}}